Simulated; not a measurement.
{"formula": "Ca3Zn4Sn4", "space_group": "Immm", "property": "relaxed structure and formation energy", "method": {"name": "r²SCAN", "program": "dft", "known_error": "On alloys and other crystals with few anions or none in our tests, it missed measured formation enthalpies by 0.05 eV per atom and volumes by 1.5% on average. Its competing phases and elements may have used any of our builds. Put on one zero, their energies agreed within 0.13 meV per atom in nine of ten, but about one magnetic run in fifty ended in another state."}, "notes": ["A learned potential took the relaxation's first steps, and DFT finished it. No distortion of lower symmetry was looked for, except any that an order of spins or orbitals brings, so the crystal may be unstable against one.", "The values with spin–orbit coupling rest on a further run, with no atom moved. All the others leave it out.", "The hull is built from a list of measured and predicted phases of these elements, in the same method. Most of those were relaxed by a learned potential and then loosely by DFT, which in a few left the potential's cell as it was.", "The states at the Fermi level are averaged over about 0.1 eV.", "A label such as Ca1 counts that element's sites, in the structure's order.", "The formation energy is relative to fcc Ca, hcp Zn and grey Sn.", "Our list of phases has no other structure of this formula, so none was compared.", "r²SCAN puts grey tin, the reference for Sn, about 0.1 eV per atom too far below white tin, the metal (against the real difference in Mehl et al., arXiv:2010.07168). So a metal's formation energy can be about 0.1 eV too high for each Sn atom, as our fit to measured intermetallics also finds, with a wide scatter. That changes its energy above the hull only where elemental Sn is a competing phase."], "values": {"formation_energy_eV_per_atom": -0.458, "energy_above_hull_meV_per_atom": 32, "cohesive_energy_eV_per_atom": 2.75, "band_gap_eV": 0.0, "states_at_fermi_level_per_eV_per_atom": 0.16, "unenhanced_sommerfeld_coefficient_mJ_per_K2_per_mol_of_atoms": 0.38, "density_g_per_cm3": 5.58, "volume_Å3_per_atom": 23.19, "magnetic_order": "none", "formation_energy_with_spin_orbit_eV_per_atom": -0.458, "band_gap_with_spin_orbit_eV": 0.0, "states_at_fermi_level_with_spin_orbit_per_eV_per_atom": 0.16, "dimensions_of_bonding": 3, "is_polar": false, "nearest_neighbours_Å": {"Zn–Zn": 2.62, "Zn–Sn": 2.68, "Ca–Sn": 3.18, "Ca–Zn": 3.31}, "neighbours": {"Ca1": "6 Sn (4 at 3.18 and 2 at 3.35 Å), 8 Zn at 3.73 Å and 4 Ca at 4.00 Å", "Ca2": "6 Zn (4 at 3.31 and 2 at 3.40 Å), 8 Sn (2 at 3.35, 4 at 3.37 and 2 at 3.80 Å) and 3 Ca (1 at 3.82 and 2 at 4.00 Å)", "Zn": "1 Zn at 2.62 Å, 4 Sn (1 at 2.68, 1 at 2.78 and 2 at 2.84 Å) and 3 Ca (2 at 3.31 and 1 at 3.40 Å)", "Sn1": "2 Zn at 2.68 Å, 1 Sn at 2.82 Å and 6 Ca (2 at 3.18 and 4 at 3.37 Å)", "Sn2": "6 Zn (2 at 2.78 and 4 at 2.84 Å) and 5 Ca (3 at 3.35 and 2 at 3.80 Å)"}, "lowest_mixture_of_other_formulas": [{"formula": "CaZnSn", "space_group": "P6_3mc", "share_of_atoms": 0.795, "formation_energy_eV_per_atom": -0.59, "structure_is_from": "the Materials Project"}, {"formula": "Ca4Zn51", "space_group": "R-3", "share_of_atoms": 0.106, "formation_energy_eV_per_atom": -0.196, "structure_is_from": "the Materials Project"}, {"formula": "Sn", "share_of_atoms": 0.099}], "energy_above_that_mixture_meV_per_atom": 32}, "structure": {"cell": {"a": 4.773, "b": 7.024, "c": 15.218}, "sites": [["Ca", "2a", 0, 0, 0], ["Ca", "4j", 0.5, 0, 0.3744], ["Zn", "8l", 0, 0.3137, 0.332], ["Sn", "4h", 0, 0.2007, 0.5], ["Sn", "4i", 0, 0, 0.2201]], "relaxed_in": "r²SCAN", "before_relaxation": {"source": "a calculated one from the Alexandria database", "space_group": "Immm", "cell": {"a": 4.777, "b": 7.102, "c": 15.412}, "sites": [["Ca", "2a", 0, 0, 0], ["Ca", "4j", 0.5, 0, 0.3746], ["Zn", "8l", 0, 0.3118, 0.3321], ["Sn", "4h", 0, 0.2014, 0.5], ["Sn", "4i", 0, 0, 0.2195]]}}, "notes_on_the_results": {"notes": ["The relaxed crystal is itself among the listed phases, one from Alexandria.", "No lower state came from starting with parallel spins.", "It has no gap, as the valence and conduction bands overlap, by at least 0.51 eV.", "With spin–orbit coupling it has no gap, as the valence and conduction bands overlap by at least 0.49 eV. Without it there is none, as they overlap by at least 0.51 eV. The two overlaps come from different k-points, so a change in them needn't all be the coupling's."]}, "run_times": {"relaxation_and_ground_state": ["The learned potential PET-MAD, first guess at the structure, which DFT may not use (11 atoms): 11 s on 4 vCPUs (AMD EPYC).", "r²SCAN single point, 4 runs (11 atoms): from 10 s (135 k-points, light settings) to 20 s (135 k-points, spin-polarised, light settings) on 4 vCPUs (AMD EPYC), summing to 65 s.", "r²SCAN single point (11 atoms, 432 k-points): 11 s on 16 vCPUs (AMD EPYC).", "r²SCAN relaxation (11 atoms, 160 k-points, 6 steps): 13 s on 16 vCPUs (AMD EPYC).", "r²SCAN single point with band energies, 3 runs (11 atoms, 200 k-points): from 14 s (bands at 52 k-points) to 21 s (bands at 480 k-points) on 16 vCPUs (AMD EPYC), summing to 53 s.", "r²SCAN single point with band energies (11 atoms, 200 k-points, bands at 20 k-points): 21 s on 4 vCPUs (AMD EPYC).", "r²SCAN single point with density of states (11 atoms, 72 k-points, 576-point k-mesh for the density of states): 15 s on 16 vCPUs (AMD EPYC).", "r²SCAN+SOC single point with density of states (11 atoms, 72 k-points, 576-point k-mesh for the density of states): 1.9 min on 16 vCPUs (AMD EPYC).", "r²SCAN+SOC single point with band energies (11 atoms, 72 k-points, bands at 13 k-points): 13 s on 16 vCPUs (AMD EPYC).", "Together these used 64 vCPU-minutes."]}}